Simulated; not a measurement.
{"formula": "Li2HgInF8", "space_group": "I-4m2", "property": "band gap", "method": {"name": "HSE06, without phonons or spin–orbit coupling, but for the values that name the coupling", "program": "dft", "known_error": "We have no test on such magnets, and in our tests on 44 magnetic insulators of 3d metals HSE06 missed the measured gap by 0.7 eV on average."}, "notes": ["Whether the gap is direct is judged in the zone of the magnetic cell, which is twice as large as the crystal's primitive cell and folds its bands.", "That is with the moments along c, and is only an estimate, since a magnet's band edges may be other states in the two methods.", "The remaining notes are on the crystal's structure and ground state.", "r²SCAN can choose the wrong magnetic order, or give one to a crystal that really has none."], "structure": {"cell": {"a": 6.647, "c": 6.893}, "sites": [["Li", "2a", 0, 0, 0], ["Li", "2c", 0, 0.5, 0.25], ["Hg", "2b", 0, 0, 0.5], ["In", "2d", 0, 0.5, 0.75], ["F", "8i", 0.1984, 0, 0.1845], ["F", "8i", 0.3142, 0, 0.5434]], "relaxed_in": "r²SCAN", "starting_structure": "a calculated one from the Alexandria database"}, "values": {"band_gap_eV": 1.98, "gap_type": "direct", "least_direct_gap_eV": 1.98, "band_gap_with_spin_orbit_eV": 1.96, "sizes_of_the_largest_moments_within_atomic_spheres_μB": {"Hg": 0.36, "F": 0.15}}, "ground_state": {"method": "r²SCAN", "program": "dft", "energy_above_hull_meV_per_atom": 43, "band_gap_eV": 0.75, "band_gap_with_spin_orbit_eV": 0.72, "magnetic_order": "antiferromagnetic"}, "notes_on_the_results": {"notes": ["The gap with spin–orbit coupling is HSE06's, less the 0.02 eV that the coupling takes from the gap in r²SCAN on this structure."]}, "run_times": {"this_property": ["HSE06 single point with band energies (24 atoms, 32 k-points, bands at 2 k-points, spin-polarised): 2.2 min on 16 vCPUs (Intel Xeon)."]}}